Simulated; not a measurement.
{"formula": "Mg2Al3MoS8", "space_group": "R-3m", "property": "electric field gradients and quadrupole couplings", "method": {"name": "r²SCAN", "program": "dft", "known_error": "In our tests on 74 crystals, none a known magnet or with a U, 83 quadrupole couplings lay typically 10% from the measured ones, but small ones can be far off, and in four salts with nearly degenerate d orbitals Fe's Mössbauer splittings were mostly 1.6 to 3 times too large."}, "notes": ["The gradients are for atoms at rest. Vzz is the tensor's principal value of largest size. A coupling is the size of eQVzz/h, for the isotope's tabulated quadrupole moment Q (Stone, IAEA, INDC(NDS)-0833, 2021). A site's number counts its element's sites in the structure's order.", "The gradients are those of the magnetic state, whose order, uneven filling of the orbitals or slight distortion can give a site a gradient or an asymmetry that the structure's symmetry forbids. Where it makes a site's atoms differ, the largest is given. An NQR line leaves out the hyperfine field of that order, which would split it.", "The remaining notes are on the crystal's structure and ground state.", "r²SCAN can choose the wrong magnetic order, or give one to a crystal that really has none."], "caution": "Some of these results are doubtful; see the notes after them.", "values": {"sites": {"Mg": {"Vzz_1e21_V_per_m2": -0.27, "asymmetry": 0.0, "isotope": "25Mg", "quadrupole_coupling_size_MHz": 1.28, "highest_NQR_line_MHz": 0.383}, "Al": {"Vzz_1e21_V_per_m2": 0.26, "asymmetry": 0.94, "Vzz_axis": "at 71° to its shortest bond (to S)", "isotope": "27Al", "quadrupole_coupling_size_MHz": 0.928, "highest_NQR_line_MHz": 0.248}, "Mo": {"Vzz_1e21_V_per_m2": -2.17, "asymmetry": 0.0, "isotope": "95Mo", "quadrupole_coupling_size_MHz": 1.15, "highest_NQR_line_MHz": 0.346}, "S1": {"Vzz_1e21_V_per_m2": -0.66, "asymmetry": 0.0, "isotope": "33S", "quadrupole_coupling_size_MHz": 1.1, "highest_NQR_line_MHz": 0.55}, "S2": {"Vzz_1e21_V_per_m2": -1.18, "asymmetry": 0.36, "isotope": "33S", "quadrupole_coupling_size_MHz": 1.98, "highest_NQR_line_MHz": 1.01}}}, "structure": {"cell": {"a": 7.205, "c": 18.006}, "sites": [["Mg", "6c", 0, 0, 0.3735], ["Al", "9d", 0.5, 0, 0.5], ["Mo", "3a", 0, 0, 0], ["S", "6c", 0, 0, 0.2381], ["S", "18h", 0.1527, 0.8473, 0.0901]], "relaxed_in": "r²SCAN", "starting_structure": "a calculated one from the Alexandria database"}, "ground_state": {"method": "r²SCAN", "program": "dft", "energy_above_hull_meV_per_atom": 61, "magnetic_order": "antiferromagnetic"}, "notes_on_the_results": {"notes": ["By Löwdin's projections, Al's p orbital along the axis of Vzz holds 0.57 electrons, and the two across it 0.56 each on average. These counts move charge from anions to cations, so they compare only between sites with like neighbours, and to about 0.03 electron. In our tests an imbalance of under 0.2 electron followed the gradient poorly.", "Where the asymmetry is near 1, Vzz's sign and axis say little.", "The remaining notes are on the crystal's structure and ground state.", "Without a U, the gap in r²SCAN of a compound with moments on an open d shell can be several times too narrow."]}, "run_times": {"this_property": ["r²SCAN single point with electric field gradients (28 atoms, 75 k-points, spin-polarised): 14 s on 16 vCPUs (AMD EPYC).", "r²SCAN single point (28 atoms, 75 k-points, spin-polarised): 17 s on 16 vCPUs (AMD EPYC).", "Together these used 8.3 vCPU-minutes."]}}